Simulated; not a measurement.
{"material": "amorphous SiO₂/largely crystalline HfO₂ with an oxide layer of 50% Gd and 50% Ti", "family": "dipole layers between amorphous silica and largely crystalline hafnia", "design": {"dopant": "Gd", "codopant": "Ti", "share": 50}, "added_cations_1e14_per_cm2": {"Gd": 3.63, "Ti": 3.63}, "method": "Learned potentials made this structure. NEP89 quenched the two films, and PET-MAD relaxed them, and then, with every mass set to 25 u, melted the middle of the stack at 5000 K, held it at 3200 K for 4.5 ps, cooled it to 1400 K in 9 ps and then to 100 K, and relaxed it. r²SCAN in VASP at 420 eV (PAW, Γ point, dipole correction) then relaxed it for up to 12 steps, towards 0.12 eV/Å. Atoms tagged 0 stayed where the potentials put them, and those tagged 2 moved as one body. A threshold shift is the vacuum step of a blank, which is the same stack with a layer of HfO₂, less this stack's. The learned potential is poor for open 4f shells, so it melted Y in place of Gd, and only the DFT relaxation tells the two apart. There Gd is trivalent, with its 4f electrons held in the core, so their levels are left out of the gap. Our DFT code has no PAW file of Eu, Gd or Yb with 4f in the core, so VASP calculated these cells. The undoped ones are our DFT code's.", "check_against_measurements": "This method missed its check: for six elements, differences between mean shifts were 0.32 V off, where 0.25 was allowed and predicting no change gives 0.44. That supports a large change's direction, and not its size. The other quantities are unchecked. Measured with Gd alone, in other stacks: about −0.35 V from a cap of unknown dose, though +0.11 V without the gate's silicon overlayer (Caraveo-Frescas et al., Applied Physics Letters, 2012). Measured with Ti alone, in other stacks: about +0.25 V for 1 nm of its oxide (Maeng et al., Applied Physics Letters 96, 082905, 2010).", "limits": "There is no silicon channel, gate metal or fixed charge, and the layer was put at the interface by hand. The potentials have no explicit long-range electrostatics. PET-MAD's energies favour large dipoles more than r²SCAN's do, so it probably exaggerates differences between layers. The slab's free faces can set its gap. The melt's height is fixed by an assumed volume for each oxide, which the added thickness mostly repeats.", "note": "This is one small glass. Its step scatters from glass to glass by 0.6 to 1.2 V, depending on the layer, so only the mean of many is a prediction. A state's shares are of its weight inside VASP's PAW spheres, and another division would give other shares.", "zero_of_the_shifts": "The blank only adds HfO₂ to HfO₂, which should shift nothing, yet its vacuum step lies 0.26 ± 0.05 V from that of the stack with no layer, for an unknown cause. So the zero of these shifts is unsure by about that much, and those from the blank were mostly more negative than the measured ones.", "threshold_shift_of_all_cells_V": {"mean": -0.309, "standard_error": 0.072, "cells": 126, "mean_from_the_stack_with_no_layer": -0.04}, "r2SCAN": {"vacuum_step_hafnia_less_silica_eV": -0.825, "slab_gap_eV": 3.202, "highest_filled_state_shares": {"Si": 0.0, "O": 0.91, "Hf": 0.04, "Ti": 0.01, "Gd": 0.04}, "lowest_empty_state_shares": {"Si": 0.0, "O": 0.12, "Hf": 0.01, "Ti": 0.86, "Gd": 0.01}, "threshold_shift_V": -0.801, "largest_force_left_eV_per_angstrom": 0.087, "dopants": {"Gd": {"effective_coordination_number": 5.47, "oxygen_bond_angstrom": 2.252, "share_of_its_oxygens_on_Si": 0.19, "share_of_its_oxygens_on_Hf": 0.76}, "Ti": {"effective_coordination_number": 4.16, "oxygen_bond_angstrom": 1.86, "share_of_its_oxygens_on_Si": 0.56, "share_of_its_oxygens_on_Hf": 0.25}}, "Si_O_Si_bridges": 38, "oxygens_on_one_Si": 20, "O_O_bonds": 0}, "structure_from_the_learned_potentials": {"cell_angstrom": [10.5, 10.5, 29.0], "elements": "Si Si O O Si O O Si O Si Si Si O O O O Si Si O O O O Si O O O O O Si O Si O O O O O Si O Si O Si O O O O O O O O O Si O Si Si Si Si O Si O O O O O Si Si O O O O O O Si O O O O O O Hf O O O O O Hf O O Hf O Hf O O Hf O O O Hf Hf O Hf Hf O O Hf O O O O Hf Hf O Hf Hf Hf O O O O Hf O O O O O O O Hf O Hf Hf O O Hf O O O O Hf Hf Hf O Hf O O O Ti O O O O O O Gd O O O Gd Gd O O Ti O Gd Ti Ti O", "tags": "1001111011100101110100101010010110101001110001111110100011100001001110101122122121122222211111211212222112122221212111122211111121222121212111221111111111111111111111", "positions_angstrom": [[6.242, 5.273, 14.704], [10.06, 7.42, 6.212], [2.42, 7.739, 7.351], [3.491, 8.16, 9.774], [0.303, 2.307, 15.843], [0.666, 3.456, 9.389], [6.598, 5.366, 10.098], [6.4, 3.985, 6.759], [5.802, 10.404, 10.638], [3.856, 9.466, 16.817], [8.974, 1.176, 11.808], [7.18, 6.887, 5.906], [9.618, 8.591, 7.264], [5.145, 0.661, 13.092], [2.889, 2.609, 8.275], [10.103, 2.33, 11.621], [3.767, 5.568, 12.953], [7.959, 5.062, 9.282], [6.654, 5.325, 5.816], [2.64, 4.474, 13.186], [2.307, 5.9, 5.555], [6.117, 7.909, 5.176], [5.51, 4.437, 10.822], [0.992, 3.598, 6.749], [4.221, 4.23, 9.88], [8.722, 7.001, 5.347], [9.686, 7.465, 11.627], [6.251, 1.048, 8.323], [8.091, 9.01, 7.629], [4.361, 8.87, 12.17], [3.432, 8.661, 8.201], [1.722, 0.566, 10.516], [7.532, 0.646, 16.144], [0.709, 1.144, 8.196], [8.78, 4.027, 10.199], [4.889, 4.062, 7.328], [10.25, 3.64, 10.702], [2.571, 5.163, 8.03], [4.986, 8.916, 5.801], [0.408, 9.236, 9.324], [1.405, 10.466, 9.037], [10.023, 10.398, 12.098], [0.806, 8.001, 5.308], [0.138, 6.085, 6.973], [6.625, 2.439, 6.178], [5.979, 3.02, 11.43], [8.178, 1.082, 10.377], [7.874, 1.49, 12.934], [1.998, 0.599, 13.069], [8.846, 6.4, 9.121], [3.162, 8.212, 11.366], [2.778, 10.134, 8.194], [1.171, 10.41, 11.9], [1.266, 2.675, 8.084], [3.678, 4.028, 8.395], [6.469, 0.862, 6.698], [2.894, 6.748, 12.14], [5.643, 9.892, 12.192], [5.038, 5.372, 12.036], [7.447, 4.266, 7.958], [7.717, 10.283, 6.642], [4.834, 8.659, 7.407], [3.55, 8.438, 5.114], [6.976, 0.306, 9.627], [1.484, 5.181, 6.804], [7.299, 7.582, 7.392], [3.742, 0.081, 15.705], [7.793, 9.444, 9.136], [6.952, 9.151, 12.686], [5.354, 0.035, 5.773], [1.691, 8.82, 11.802], [2.321, 7.546, 5.736], [2.469, 0.764, 20.209], [2.557, 7.948, 20.162], [3.636, 4.421, 23.835], [6.081, 7.915, 23.883], [7.816, 0.92, 20.173], [6.401, 6.163, 22.07], [7.518, 0.915, 22.35], [5.127, 4.492, 19.962], [3.68, 6.16, 21.874], [10.279, 7.918, 19.88], [10.335, 1.086, 19.831], [8.935, 9.663, 21.874], [7.519, 4.414, 22.356], [8.889, 7.916, 23.831], [3.635, 0.916, 23.826], [2.27, 7.912, 22.352], [6.076, 0.911, 23.875], [1.372, 4.416, 18.433], [5.015, 0.872, 19.808], [1.824, 2.463, 15.174], [9.223, 9.676, 19.765], [0.091, 9.831, 18.029], [8.883, 0.917, 23.827], [0.141, 6.026, 18.124], [9.236, 6.105, 19.688], [10.183, 6.163, 23.46], [0.503, 6.405, 13.847], [2.27, 4.414, 22.357], [4.934, 9.661, 23.454], [6.4, 2.665, 22.068], [1.155, 9.664, 22.072], [1.142, 4.617, 14.502], [5.19, 6.229, 18.116], [6.08, 4.41, 23.886], [2.738, 6.057, 18.231], [8.928, 2.668, 21.874], [4.932, 6.162, 23.462], [2.266, 0.915, 22.355], [3.679, 2.671, 21.876], [6.525, 4.44, 18.394], [7.521, 7.913, 22.356], [4.054, 2.705, 19.727], [1.151, 6.163, 22.065], [0.338, 2.615, 17.488], [2.539, 4.469, 20.186], [5.087, 7.999, 19.979], [8.998, 2.679, 19.787], [8.887, 4.421, 23.832], [3.683, 9.661, 21.87], [1.15, 2.664, 22.065], [7.85, 7.944, 20.235], [2.586, 2.629, 18.365], [10.356, 4.209, 19.781], [7.891, 2.894, 18.152], [1.325, 0.958, 18.537], [2.737, 9.814, 18.025], [10.182, 9.662, 23.461], [3.98, 6.233, 19.841], [0.831, 7.911, 23.882], [0.826, 0.915, 23.884], [4.932, 2.664, 23.461], [6.838, 4.037, 13.877], [0.83, 4.411, 23.882], [7.787, 4.418, 20.226], [3.639, 7.914, 23.824], [3.975, 9.673, 19.83], [10.181, 2.664, 23.459], [3.948, 5.971, 16.496], [4.655, 2.805, 14.133], [3.356, 1.371, 14.264], [6.406, 9.662, 22.062], [8.929, 6.165, 21.874], [5.805, 4.895, 16.235], [0.727, 6.492, 12.009], [2.187, 5.004, 16.128], [9.012, 8.758, 15.411], [5.194, 9.557, 17.738], [3.556, 7.94, 16.345], [0.308, 4.736, 11.776], [5.278, 2.836, 18.09], [1.247, 7.886, 18.337], [7.866, 6.059, 18.229], [7.129, 6.562, 14.524], [1.0, 6.686, 10.093], [6.578, 1.037, 18.074], [8.413, 7.933, 13.564], [10.334, 0.801, 15.705], [10.082, 3.56, 15.113], [10.09, 7.62, 9.768], [8.035, 9.635, 18.146], [6.676, 7.898, 18.429], [8.976, 10.191, 16.406], [6.23, 2.441, 13.152], [4.541, 5.872, 14.391]]}, "structure_after_r2SCAN": {"cell_angstrom": [10.5, 10.5, 29.0], "elements": "Si Si O O Si O O Si O Si Si Si O O O O Si Si O O O O Si O O O O O Si O Si O O O O O Si O Si O Si O O O O O O O O O Si O Si Si Si Si O Si O O O O O Si Si O O O O O O Si O O O O O O Hf O O O O O Hf O O Hf O Hf O O Hf O O O Hf Hf O Hf Hf O O Hf O O O O Hf Hf O Hf Hf Hf O O O O Hf O O O O O O O Hf O Hf Hf O O Hf O O O O Hf Hf Hf O Hf O O O Ti O O O O O O Gd O O O Gd Gd O O Ti O Gd Ti Ti O", "tags": "1001111011100101110100101010010110101001110001111110100011100001001110101122122121122222211111211212222112122221212111122211111121222121212111221111111111111111111111", "positions_angstrom": [[6.356, 5.428, 14.707], [10.06, 7.42, 6.212], [2.42, 7.739, 7.351], [3.526, 8.197, 9.781], [0.5, 2.471, 15.888], [0.671, 3.483, 9.37], [6.605, 5.421, 10.05], [6.4, 3.985, 6.759], [5.842, 10.476, 10.661], [3.998, 9.69, 16.843], [9.028, 1.219, 11.804], [7.18, 6.887, 5.906], [9.618, 8.591, 7.264], [5.197, 0.77, 13.097], [2.889, 2.609, 8.275], [10.156, 2.364, 11.591], [3.86, 5.682, 12.975], [7.974, 5.082, 9.267], [6.654, 5.325, 5.816], [2.726, 4.592, 13.212], [2.307, 5.9, 5.555], [6.117, 7.909, 5.176], [5.531, 4.493, 10.802], [0.992, 3.598, 6.749], [4.234, 4.249, 9.875], [8.722, 7.001, 5.347], [9.767, 7.506, 11.602], [6.251, 1.048, 8.323], [8.091, 9.01, 7.629], [4.43, 8.954, 12.182], [3.432, 8.661, 8.201], [1.748, 0.61, 10.503], [7.809, 0.909, 16.174], [0.709, 1.144, 8.196], [8.798, 4.072, 10.211], [4.889, 4.062, 7.328], [10.278, 3.689, 10.696], [2.571, 5.163, 8.03], [4.986, 8.916, 5.801], [0.424, 9.256, 9.327], [1.417, 10.483, 9.043], [10.091, 10.455, 12.138], [0.806, 8.001, 5.308], [0.138, 6.085, 6.973], [6.625, 2.439, 6.178], [6.05, 3.097, 11.42], [8.243, 1.08, 10.367], [7.942, 1.567, 12.932], [2.074, 0.737, 13.063], [8.878, 6.408, 9.089], [3.23, 8.296, 11.38], [2.778, 10.134, 8.194], [1.242, 10.498, 11.925], [1.266, 2.675, 8.084], [3.678, 4.028, 8.395], [6.469, 0.862, 6.698], [2.966, 6.836, 12.143], [5.703, 9.988, 12.22], [5.088, 5.441, 12.017], [7.447, 4.266, 7.958], [7.717, 10.283, 6.642], [4.834, 8.659, 7.407], [3.55, 8.438, 5.114], [7.007, 0.334, 9.63], [1.484, 5.181, 6.804], [7.299, 7.582, 7.392], [3.841, 0.249, 15.674], [7.779, 9.453, 9.13], [7.024, 9.267, 12.72], [5.354, 0.035, 5.773], [1.768, 8.912, 11.824], [2.321, 7.546, 5.736], [2.583, 0.968, 20.251], [2.703, 8.184, 20.198], [3.781, 4.672, 23.868], [6.226, 8.167, 23.916], [7.962, 1.173, 20.214], [6.546, 6.415, 22.103], [7.663, 1.167, 22.383], [5.28, 4.751, 20.048], [3.825, 6.412, 21.907], [10.411, 8.148, 19.903], [10.471, 1.348, 19.85], [9.08, 9.914, 21.906], [7.663, 4.666, 22.389], [9.034, 8.167, 23.864], [3.78, 1.168, 23.858], [2.414, 8.164, 22.385], [6.221, 1.162, 23.908], [1.518, 4.629, 18.509], [5.135, 1.12, 19.847], [2.002, 2.654, 15.186], [9.375, 9.915, 19.819], [0.236, 10.066, 18.112], [9.028, 1.169, 23.86], [0.288, 6.227, 18.189], [9.388, 6.336, 19.735], [10.328, 6.414, 23.492], [0.594, 6.513, 13.833], [2.414, 4.666, 22.39], [5.079, 9.913, 23.487], [6.545, 2.917, 22.101], [1.3, 9.915, 22.105], [1.275, 4.764, 14.559], [5.339, 6.418, 18.154], [6.225, 4.662, 23.919], [2.903, 6.234, 18.263], [9.073, 2.92, 21.907], [5.077, 6.413, 23.495], [2.411, 1.167, 22.388], [3.824, 2.923, 21.909], [6.679, 4.688, 18.486], [7.666, 8.164, 22.389], [4.214, 2.969, 19.79], [1.295, 6.414, 22.098], [0.531, 2.849, 17.515], [2.685, 4.721, 20.242], [5.214, 8.251, 19.976], [9.138, 2.919, 19.849], [9.032, 4.672, 23.865], [3.827, 9.912, 21.903], [1.294, 2.915, 22.098], [7.991, 8.202, 20.273], [2.735, 2.863, 18.458], [10.499, 4.432, 19.832], [8.044, 3.157, 18.212], [1.472, 1.194, 18.583], [2.893, 10.068, 18.047], [10.327, 9.914, 23.494], [4.129, 6.477, 19.882], [0.976, 8.163, 23.915], [0.97, 1.167, 23.917], [5.076, 2.915, 23.494], [6.936, 4.184, 13.868], [0.975, 4.663, 23.915], [7.931, 4.664, 20.278], [3.784, 8.166, 23.857], [4.107, 9.928, 19.877], [10.325, 2.916, 23.492], [4.099, 6.169, 16.544], [4.758, 2.949, 14.13], [3.463, 1.51, 14.236], [6.55, 9.914, 22.095], [9.074, 6.417, 21.907], [5.936, 5.098, 16.25], [0.817, 6.522, 11.989], [2.328, 5.24, 16.132], [9.16, 8.925, 15.497], [5.352, 9.83, 17.721], [3.732, 8.138, 16.416], [0.378, 4.774, 11.757], [5.418, 3.114, 18.163], [1.408, 8.104, 18.346], [8.027, 6.278, 18.284], [7.257, 6.712, 14.507], [1.083, 6.722, 10.077], [6.739, 1.289, 18.092], [8.582, 8.104, 13.596], [10.634, 0.928, 15.812], [10.23, 3.68, 15.135], [10.13, 7.626, 9.749], [8.206, 9.89, 18.197], [6.826, 8.138, 18.428], [9.195, 10.379, 16.496], [6.325, 2.568, 13.165], [4.659, 6.024, 14.39]]}, "run_times": ["melt and quench of 2 cells with the learned potential PET-MAD, 64 runs (166 atoms): 3,699 to 5,642 s each on 4 vCPUs (AMD EPYC).", "r²SCAN relaxation in VASP, 128 runs (166 atoms): 1,316 to 18,866 s each on 16 vCPUs (AMD EPYC, Intel Xeon).", "HSE06 single point in VASP, 4 runs (166 atoms): 1,279 to 2,992 s each on 16 vCPUs (AMD EPYC, Intel Xeon)."]}